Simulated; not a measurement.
{"formula": "YIn3S6", "space_group": "P2_1/m", "property": "phonon spectrum", "method": {"name": "harmonic phonons by finite displacements in r²SCAN", "program": "The DFT code for the forces and phonopy 4.13 for the interpolation, with our own scripts for the force constants and sums", "known_error": "In our tests of r²SCAN on insulators without moments, the highest optical frequency at Γ, without any longitudinal shift, was typically 1.3% from the measured one (91 crystals) and the entropy at 298 K 1.2% (62), with nine in ten within about 6 and 4%, but one soft polar mode was 30% too low."}, "notes": ["The force constants are from frozen waves at 8 distinct wavevectors, on a superlattice that is at least 7 Å across.", "The LO–TO splitting is from Born charges and ε∞ found by perturbation theory with r²SCAN.", "The optical frequencies at Γ are without the shift of the longitudinal modes.", "On a superlattice under 10 Å across the displacements may be off by 5% or more, since it has few of the long waves on which they rest.", "The sums over the modes are given whether or not the crystal survives to each temperature, and leave out anharmonicity and thermal expansion.", "An instability between the calculated wavevectors could be missed, as could a weak one to a uniform strain.", "The Debye temperature is that of a Debye spectrum with the same mean frequency, and can lie far from the usual one, which rests on the sound waves.", "The dispersion's lines are in the reciprocal axes of the conventional cell, and run from Γ up to the wave that doubles the primitive cell. A point with * is interpolated, which is least sure for the lowest branches, and can make a real mode imaginary. At ζ = 0 the longitudinal modes have their shift for that direction. On a superlattice under 10 Å across, a low mode with * can be off by half or more, as one was in our test of HfVGe.", "Wavevectors q are in the reciprocal axes of the conventional cell.", "The remaining notes are on the crystal's structure and ground state.", "The gap in r²SCAN is typically 20 to 30% too narrow, by our tests."], "structure": {"cell": {"a": 10.85, "b": 3.852, "c": 11.221, "beta": 111.95}, "sites": [["Y", "2e", 0.2019, 0.25, 0.051], ["In", "2e", 0.334, 0.25, 0.4387], ["In", "2e", 0.5962, 0.25, 0.1692], ["In", "2e", 0.9824, 0.25, 0.7048], ["S", "2e", 0.1049, 0.25, 0.4515], ["S", "2e", 0.2396, 0.25, 0.7976], ["S", "2e", 0.5616, 0.25, 0.3961], ["S", "2e", 0.5895, 0.25, 0.9283], ["S", "2e", 0.7606, 0.25, 0.7449], ["S", "2e", 0.9631, 0.25, 0.101]], "relaxed_in": "r²SCAN", "starting_structure": "a calculated one from the Alexandria database"}, "values": {"has_imaginary_modes": false, "highest_frequency_cm-1": 346, "optical_frequencies_at_gamma_cm-1": [41, 48, 62, 63, 66, 66, 67, 73, 74, 82, 86, 90, 102, 103, 119, 128, 133, 135, 144, 145, 155, 159, 161, 173, 176, 179, 186, 190, 190, 202, 205, 207, 210, 213, 221, 225, 233, 237, 245, 246, 255, 257, 262, 262, 263, 273, 280, 281, 284, 288, 302, 303, 306, 312, 320, 333, 343], "highest_longitudinal_frequency_at_gamma_cm-1": 345, "frequencies_at_zone_boundary_cm-1": {"q = (0, 0, 1/2)": [29, 32, 38, 43, 48, 57, 61, 62, 64, 66, 73, 74, 75, 86, 96, 103, 103, 107, 125, 129, 139, 147, 156, 156, 161, 170, 175, 176, 176, 183, 191, 197, 201, 207, 210, 215, 223, 224, 230, 232, 240, 243, 251, 256, 259, 261, 274, 275, 277, 279, 281, 288, 290, 299, 305, 310, 318, 320, 337, 341], "q = (1/2, 0, 1/2)": [33, 42, 42, 45, 49, 56, 57, 58, 59, 64, 71, 73, 80, 89, 90, 103, 106, 108, 124, 124, 129, 150, 160, 161, 162, 169, 174, 176, 176, 177, 191, 198, 200, 203, 208, 216, 221, 223, 224, 227, 242, 246, 255, 260, 260, 261, 263, 276, 279, 280, 282, 288, 300, 300, 304, 313, 315, 317, 336, 342], "q = (1/2, 0, 0)": [38, 38, 40, 41, 45, 57, 58, 66, 67, 69, 73, 79, 80, 81, 82, 97, 97, 106, 118, 126, 143, 147, 155, 159, 167, 167, 172, 173, 179, 186, 192, 198, 201, 206, 209, 213, 223, 224, 224, 231, 243, 244, 255, 258, 260, 261, 265, 277, 278, 279, 282, 293, 295, 298, 303, 310, 315, 318, 341, 346], "q = (1/2, 1/2, 0)": [58, 58, 65, 65, 73, 73, 76, 76, 79, 79, 95, 95, 105, 105, 109, 109, 124, 124, 143, 143, 148, 148, 155, 155, 181, 181, 188, 188, 194, 194, 203, 203, 206, 206, 215, 215, 225, 225, 236, 236, 255, 255, 263, 263, 269, 269, 277, 277, 287, 287, 293, 293, 301, 301, 309, 309, 317, 317, 329, 329], "q = (0, 1/2, 0)": [58, 58, 65, 65, 71, 71, 72, 72, 83, 83, 99, 99, 107, 107, 109, 109, 118, 118, 140, 140, 149, 149, 160, 160, 176, 176, 187, 187, 193, 193, 202, 202, 207, 207, 215, 215, 229, 229, 242, 242, 253, 253, 264, 264, 266, 266, 274, 274, 284, 284, 295, 295, 302, 302, 311, 311, 317, 317, 328, 328], "q = (0, 1/2, 1/2)": [58, 58, 64, 64, 72, 72, 77, 77, 85, 85, 92, 92, 105, 105, 108, 108, 124, 124, 138, 138, 146, 146, 159, 159, 181, 181, 190, 190, 192, 192, 197, 197, 210, 210, 216, 216, 227, 227, 241, 241, 251, 251, 266, 266, 269, 269, 272, 272, 284, 284, 295, 295, 301, 301, 312, 312, 316, 316, 328, 328], "q = (1/2, 1/2, 1/2)": [59, 59, 64, 64, 73, 73, 74, 74, 80, 80, 99, 99, 106, 106, 108, 108, 123, 123, 144, 144, 145, 145, 153, 153, 183, 183, 192, 192, 195, 195, 200, 200, 203, 203, 215, 215, 226, 226, 243, 243, 251, 251, 262, 262, 267, 267, 278, 278, 287, 287, 294, 294, 301, 301, 310, 310, 316, 316, 329, 329]}, "dispersion_cm-1": {"(ζ, 0, 0)": {"ζ = 0": [0, 0, 0, 41, 48, 62, 63, 66, 67, 67, 73, 74, 83, 86, 90, 102, 103, 119, 128, 133, 135, 144, 145, 155, 160, 161, 173, 178, 179, 186, 190, 194, 202, 207, 210, 213, 218, 225, 228, 237, 245, 246, 255, 257, 262, 262, 263, 273, 279, 280, 284, 287, 296, 302, 303, 308, 312, 321, 343, 345], "ζ = 1/4*": [21, 22, 42, 42, 47, 54, 63, 63, 66, 66, 69, 73, 82, 84, 90, 103, 105, 109, 123, 129, 140, 143, 150, 157, 160, 168, 173, 179, 179, 183, 191, 196, 202, 208, 208, 213, 221, 225, 226, 236, 244, 244, 254, 258, 260, 261, 265, 275, 280, 280, 282, 291, 295, 300, 302, 311, 312, 320, 342, 345], "ζ = 1/2": [38, 38, 40, 41, 45, 57, 58, 66, 67, 69, 73, 79, 80, 81, 82, 97, 97, 106, 118, 126, 143, 147, 155, 159, 167, 167, 172, 173, 179, 186, 192, 198, 201, 206, 209, 213, 223, 224, 224, 231, 243, 244, 255, 258, 260, 261, 265, 277, 278, 279, 282, 293, 295, 298, 303, 310, 315, 318, 341, 346]}, "(0, ζ, 0)": {"ζ = 0": [0, 0, 0, 42, 48, 62, 63, 66, 67, 67, 73, 74, 82, 87, 90, 102, 103, 119, 128, 133, 135, 144, 145, 156, 159, 161, 173, 176, 186, 190, 190, 201, 202, 205, 210, 210, 221, 225, 233, 237, 244, 245, 246, 255, 262, 262, 263, 270, 280, 281, 284, 288, 302, 303, 306, 312, 318, 321, 333, 343], "ζ = 1/4*": [37, 48, 58, 58, 62, 70, 74, 78, 78, 88, 94, 98, 99, 102, 106, 108, 120, 122, 126, 142, 143, 144, 153, 154, 157, 158, 182, 188, 188, 192, 197, 200, 203, 213, 215, 219, 225, 228, 234, 237, 243, 251, 256, 264, 265, 271, 271, 275, 277, 286, 290, 296, 298, 302, 302, 305, 307, 317, 330, 332], "ζ = 1/2": [58, 58, 65, 65, 71, 71, 72, 72, 83, 83, 99, 99, 107, 107, 109, 109, 118, 118, 140, 140, 149, 149, 160, 160, 176, 176, 187, 187, 193, 193, 202, 202, 207, 207, 215, 215, 229, 229, 242, 242, 253, 253, 264, 264, 266, 266, 274, 274, 284, 284, 295, 295, 302, 302, 311, 311, 317, 317, 328, 328]}, "(0, 0, ζ)": {"ζ = 0": [0, 0, 0, 41, 48, 62, 63, 66, 67, 67, 73, 74, 82, 86, 97, 102, 103, 119, 130, 133, 137, 144, 146, 155, 159, 161, 173, 179, 184, 186, 190, 202, 205, 207, 210, 213, 213, 225, 226, 237, 245, 246, 255, 256, 257, 262, 263, 273, 273, 280, 284, 286, 300, 302, 303, 308, 314, 321, 336, 343], "ζ = 1/4*": [16, 20, 36, 38, 48, 55, 60, 65, 67, 68, 72, 73, 83, 86, 97, 99, 103, 116, 123, 131, 141, 145, 151, 156, 160, 163, 174, 178, 182, 184, 190, 201, 202, 207, 208, 214, 221, 225, 226, 236, 243, 244, 253, 255, 258, 262, 270, 274, 275, 280, 282, 287, 296, 300, 304, 310, 315, 320, 337, 342], "ζ = 1/2": [29, 32, 38, 43, 48, 57, 61, 62, 64, 66, 73, 74, 75, 86, 96, 103, 103, 107, 125, 129, 139, 147, 156, 156, 161, 170, 175, 176, 176, 183, 191, 197, 201, 207, 210, 215, 223, 224, 230, 232, 240, 243, 251, 256, 259, 261, 274, 275, 277, 279, 281, 288, 290, 299, 305, 310, 318, 320, 337, 341]}}, "density_of_states": {"bin_width_cm-1": 20, "percent_of_modes": [0, 1, 5, 9, 6, 7, 5, 7, 4, 8, 8, 6, 6, 8, 8, 8, 3, 0]}, "mean_frequency_cm-1": 188, "mean_frequency_by_element_cm-1": {"Y": 138, "In": 113, "S": 234}, "debye_temperature_of_the_mean_frequency_K": 361, "widest_gap_cm-1": 6, "branch_groups": [{"branches": 58, "range_cm-1": [0, 321], "kinetic_energy_percent": {"S": 59, "In": 31, "Y": 10}}, {"branches": 2, "range_cm-1": [327, 346], "kinetic_energy_percent": {"S": 94}}], "zero_point_energy_meV_per_atom": 35.0, "vibrational_free_energy_meV_per_atom": {"50 K": 34, "100 K": 31, "200 K": 13, "298 K": -15, "600 K": -144, "1000 K": -373}, "vibrational_entropy_J_per_K_mol_atoms": {"50 K": 3.5, "100 K": 10.6, "200 K": 23.0, "298 K": 31.9, "600 K": 48.6, "1000 K": 61.1}, "isochoric_heat_capacity_J_per_K_mol_atoms": {"50 K": 6.5, "100 K": 14.2, "200 K": 21.0, "298 K": 23.0, "600 K": 24.4, "1000 K": 24.8}, "isochoric_specific_heat_at_298_K_J_per_g_K": 0.368, "mean_on_site_force_constant_N_per_m": {"Y": 114, "In": 116, "S": 112}, "rms_displacement_along_one_axis_at_298_K_Å": {"Y": 0.089, "In": 0.106, "S": 0.096}, "rms_displacement_along_one_axis_at_0_K_Å": {"Y": 0.04, "In": 0.042, "S": 0.052}, "rms_displacement_by_axis_at_298_K_Å": {"Y": {"a": 0.09, "b": 0.081, "c": 0.095}, "In": {"a": 0.102, "b": 0.099, "c": 0.12}, "S": {"a": 0.094, "b": 0.095, "c": 0.098}}}, "ground_state": {"method": "r²SCAN", "program": "dft", "energy_above_hull_meV_per_atom": 34, "magnetic_order": "none"}, "notes_on_the_results": {"notes": ["The zone's boundary is listed only where a wave doubles the cell. The softest mode there has 46% of its kinetic energy on In, 32% on S and 22% on Y, and moves the atoms mostly along b."]}, "run_times": {"this_property": ["r²SCAN single point, 161 runs: from 12 s (20 atoms, 96 k-points) to 1.7 min (40 atoms, 48 k-points) on 16 vCPUs, summing to 1.8 h.", "r²SCAN DFPT permittivity and Born charges with their ground state (20 atoms, 40 k-points, further k-points of its own for the field's response): 29 s on 16 vCPUs (AMD EPYC).", "phonopy, phonon spectrum and thermal properties from given force constants (20 atoms): 10 s on 4 vCPUs (Intel Xeon).", "phonopy, phonon density of states from given force constants (20 atoms): 3 s on 4 vCPUs (Intel Xeon).", "phonopy, phonon dispersion from given force constants (20 atoms): 1 s on 4 vCPUs (Intel Xeon).", "Together these used 28 vCPU-hours."]}}